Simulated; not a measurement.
{"formula": "MgSb", "space_group": "Pnma", "property": "electric field gradients and quadrupole couplings", "method": {"name": "r²SCAN+rVV10", "program": "dft", "known_error": "In our tests on 74 crystals, 83 quadrupole couplings of various elements lay typically 10% from the measured ones, and within 25% four times in five, though small ones can be far off."}, "notes": ["The gradients are for atoms at rest. Vzz is the tensor's principal value of largest size. A coupling is the size of eQVzz/h, for the isotope's tabulated quadrupole moment Q (Stone, IAEA, INDC(NDS)-0833, 2021).", "Spin–orbit coupling is left out, which can move the gradients at and beside Sb. In our tests it moved some heavy elements' by next to nothing, and Bi's in Bi₂Se₃ by over half."], "caution": "Some of these results are doubtful; see the notes after them.", "values": {"sites": {"Mg": {"Vzz_1e21_V_per_m2": 1.19, "asymmetry": 0.56, "isotope": "25Mg", "quadrupole_coupling_size_MHz": 5.73, "highest_NQR_line_MHz": 1.63}, "Sb": {"Vzz_1e21_V_per_m2": 39.2, "asymmetry": 0.26, "Vzz_axis": "along a (towards a neighbouring Sb)", "isotope": "121Sb", "quadrupole_coupling_size_MHz": 514, "highest_NQR_line_MHz": 152}}}, "structure": {"cell": {"a": 6.343, "b": 4.448, "c": 7.824}, "sites": [["Mg", "4c", 0.1779, 0.25, 0.1038], ["Sb", "4c", 0.0909, 0.25, 0.7484]], "relaxed_in": "r²SCAN+rVV10", "starting_structure": "a calculated one from the Alexandria database"}, "ground_state": {"method": "r²SCAN+rVV10", "program": "dft", "energy_above_hull_meV_per_atom": 96, "magnetic_order": "none"}, "notes_on_the_results": {"notes": ["By Löwdin's projections, Sb's p orbital along the axis of Vzz holds 1.09 electrons, and the two across it 1.64 each on average. These counts move charge from anions to cations, so they compare only between sites with like neighbours, and to about 0.03 electron. In our tests such counts followed large changes of a gradient, but not always those of about 10%.", "At Mg, a coarser mesh of k-points may change the gradient by up to a quarter, or by 0.04 × 10²¹ V/m² where it is small.", "The remaining notes are on the crystal's structure and ground state.", "Another structure of this formula, one built by analogy with a form of ZnSb, in space group Pbca, lies 52 meV per atom below the crystal."]}, "run_times": {"this_property": ["r²SCAN+rVV10 single point with electric field gradients, 2 runs (8 atoms): 10 s (1,782 k-points) and 12 s (840 k-points) on 16 vCPUs.", "r²SCAN+rVV10 single point (8 atoms, 420 k-points): 10 s on 16 vCPUs (Intel Xeon).", "Together these used 8.5 vCPU-minutes."]}}